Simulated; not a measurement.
{"formula": "RbMgCrCl6", "space_group": "P312", "property": "electric field gradients and quadrupole couplings", "method": {"name": "r²SCAN+U+rVV10 (U = 1 eV on Cr)", "program": "dft", "known_error": "In our tests on 74 crystals, none a known magnet or with a U, 83 quadrupole couplings lay typically 10% from the measured ones, but small ones can be far off, and in four salts with nearly degenerate d orbitals Fe's Mössbauer splittings were mostly 1.6 to 3 times too large."}, "notes": ["The gradients are for atoms at rest. Vzz is the tensor's principal value of largest size. A coupling is the size of eQVzz/h, for the isotope's tabulated quadrupole moment Q (Stone, IAEA, INDC(NDS)-0833, 2021).", "The gradients are those of the magnetic state, whose order, uneven filling of the orbitals or slight distortion can give a site a gradient or an asymmetry that the structure's symmetry forbids. Where it makes a site's atoms differ, the largest is given. An NQR line leaves out the hyperfine field of that order, which would split it.", "The remaining notes are on the crystal's structure and ground state.", "In our tests on five chlorides and bromides, the gap in r²SCAN with a U was up to 1.5 eV too narrow.", "r²SCAN+U+rVV10 can choose the wrong magnetic order, or give one to a crystal that really has none."], "caution": "The crystal's structure or ground state is in some doubt; see the notes after the results.", "structure": {"cell": {"a": 6.274, "c": 7.293}, "sites": [["Rb", "1a", 0, 0, 0], ["Mg", "1d", "1/3", "2/3", 0.5], ["Cr", "1f", "2/3", "1/3", 0.5], ["Cl", "6l", 0.3726, 0.0152, 0.3123]], "relaxed_in": "r²SCAN+U+rVV10 (U = 1 eV on Cr)", "starting_structure": "a calculated one from the Alexandria database"}, "values": {"sites": {"Rb": {"Vzz_1e21_V_per_m2": -4.04, "asymmetry": 0.0, "isotope": "87Rb", "quadrupole_coupling_size_MHz": 13.1, "highest_NQR_line_MHz": 6.53}, "Mg": {"Vzz_1e21_V_per_m2": 0.2, "asymmetry": 0.0, "isotope": "25Mg", "quadrupole_coupling_size_MHz": 0.969, "highest_NQR_line_MHz": 0.291}, "Cr": {"Vzz_1e21_V_per_m2": 0.086, "asymmetry": 0.0, "isotope": "53Cr", "quadrupole_coupling_size_MHz": 0.31, "highest_NQR_line_MHz": 0.155}, "Cl": {"Vzz_1e21_V_per_m2": 10.5, "asymmetry": 0.71, "Vzz_axis": "towards a neighbouring Cr", "isotope": "35Cl", "quadrupole_coupling_size_MHz": 20.8, "highest_NQR_line_MHz": 11.2}}}, "ground_state": {"method": "r²SCAN+U+rVV10", "program": "dft", "energy_above_hull_meV_per_atom": 27, "magnetic_order": "ferromagnetic", "kind_of_order_is_decided_in_this_method": false}, "notes_on_the_results": {"notes": ["By Löwdin's projections, Cl's p orbital along the axis of Vzz holds 1.74 electrons, and the two across it 1.93 each on average. These counts move charge from anions to cations, so they compare only between sites with like neighbours, and to about 0.03 electron. In our tests an imbalance of under 0.2 electron followed the gradient poorly.", "The remaining notes are on the crystal's structure and ground state.", "The magnetic order is undecided, since the lowest states are too close to rank with confidence."]}, "run_times": {"this_property": ["r²SCAN+U+rVV10 single point with electric field gradients (9 atoms, 192 k-points, spin-polarised): 92 s on 4 vCPUs (Intel Xeon).", "r²SCAN+U+rVV10 single point (9 atoms, 192 k-points, spin-polarised): 88 s on 4 vCPUs (Intel Xeon).", "Together these used 12 vCPU-minutes."]}}